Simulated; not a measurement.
{"formula": "CaAs2O6", "space_group": "P6_3/mcm", "property": "electric field gradients and quadrupole couplings", "method": {"name": "r²SCAN", "program": "dft", "known_error": "In our tests on 74 crystals, 83 quadrupole couplings of various elements lay typically 10% from the measured ones, and within 25% four times in five, though small ones can be far off."}, "notes": ["The gradients are for atoms at rest. Vzz is the tensor's principal value of largest size. A coupling is the size of eQVzz/h, for the isotope's tabulated quadrupole moment Q (Stone, IAEA, INDC(NDS)-0833, 2021).", "The remaining notes are on the crystal's structure and ground state.", "The gap in r²SCAN is typically 20 to 30% too narrow, by our tests."], "caution": "Some of these results are doubtful; see the notes after them.", "structure": {"cell": {"a": 4.831, "c": 10.293}, "sites": [["Ca", "2a", 0, 0, 0.25], ["As", "4d", "1/3", "2/3", 0], ["O", "12k", 0.3762, 0, 0.1]], "relaxed_in": "r²SCAN", "starting_structure": "a guess, made by putting other elements into another crystal's structure, and relaxing or resizing it with learned potentials"}, "values": {"sites": {"Ca": {"Vzz_1e21_V_per_m2": -3.16, "asymmetry": 0.0, "isotope": "43Ca", "quadrupole_coupling_size_MHz": 3.11, "highest_NQR_line_MHz": 0.667}, "As": {"Vzz_1e21_V_per_m2": 1.34, "asymmetry": 0.0, "Vzz_axis": "along c", "isotope": "75As", "quadrupole_coupling_size_MHz": 10.1, "highest_NQR_line_MHz": 5.03}, "O": {"Vzz_1e21_V_per_m2": -11.4, "asymmetry": 0.84, "isotope": "17O", "quadrupole_coupling_size_MHz": 7.03, "highest_NQR_line_MHz": 1.91}}}, "ground_state": {"method": "r²SCAN", "program": "dft", "energy_above_hull_meV_per_atom": 6, "magnetic_order": "none"}, "notes_on_the_results": {"notes": ["By Löwdin's projections, As's p orbital along the axis of Vzz holds 0.66 electrons, and the two across it 0.66 each on average. These counts move charge from anions to cations, so they compare only between sites with like neighbours, and to about 0.03 electron. In our tests an imbalance of under 0.2 electron followed the gradient poorly.", "Where the asymmetry is near 1, Vzz's sign and axis say little.", "The remaining notes are on the crystal's structure and ground state.", "The crystal lies 6 meV per atom above another structure of this formula, one from the Materials Project in space group P-31m."]}, "run_times": {"this_property": ["r²SCAN single point with electric field gradients (18 atoms, 256 k-points): 8 s on 4 vCPUs (AMD EPYC).", "r²SCAN single point (18 atoms, 256 k-points): 14 s on 4 vCPUs (AMD EPYC).", "Together these used 88 vCPU-seconds."]}}